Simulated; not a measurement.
{"formula": "TiNb14Ir", "space_group": "Cmmm", "property": "magnetic ground state among collinear orders", "method": {"name": "r²SCAN", "program": "dft", "known_error": "On metals with no moment on V to Ni or in an f shell in our tests, it told rightly whether a magnet has a net moment or is an antiferromagnet in 4 of 7, gave moments to 7 of 18 that have no magnetic order, and made weak magnets' moments several times too large. Its competing phases and elements may have used any of our builds. Put on one zero, their energies agreed within 0.13 meV per atom in nine of ten, but about one magnetic run in fifty ended in another state."}, "notes": ["The moments are spins alone, and a site's is that within a sphere whose radius is about 0.4 of its atom's shortest bond.", "A label such as Nb3 counts that element's sites, in the structure's order.", "The values with spin–orbit coupling rest on a further run, with no atom moved and the spins started along c. All the others leave it out."], "caution": "Some of these results are doubtful; see the notes after them.", "structure": {"cell": {"a": 6.574, "b": 9.277, "c": 9.246}, "sites": [["Ti", "2a", 0, 0, 0], ["Nb", "2c", 0.5, 0, 0.5], ["Nb", "2d", 0, 0, 0.5], ["Nb", "4e", 0.25, 0.25, 0], ["Nb", "4f", 0.25, 0.25, 0.5], ["Nb", "8n", 0, 0.2472, 0.2451], ["Nb", "8o", 0.2523, 0, 0.2454], ["Ir", "2b", 0.5, 0, 0]], "relaxed_in": "r²SCAN", "starting_structure": "a calculated one from the Alexandria database"}, "values": {"magnetic_order": "ferromagnetic", "kind_of_order_is_decided_in_this_method": false, "net_moment_μB_per_formula_unit": 1.34, "magnetisation_T": 0.056, "site_moments_μB": {"Ti": 0.53, "Nb3": 0.07, "Nb4": 0.04, "Nb6": 0.05}, "spin_polarisation_at_fermi_level_percent": -1, "with_spin_orbit": {"sizes_of_spin_moments_μB": {"Ti": 0.43}, "net_spin_moment_μB_per_formula_unit": 1.03}, "without_it_on_the_same_k_points": {"sizes_of_spin_moments_μB": {"Ti": 0.44}, "net_spin_moment_μB_per_formula_unit": 1.03}, "list_of_orders": [{"order": "spins opposed in none of the Ti–Ti pairs at 5.69 Å and all at 9.25 Å (0.4 μB on Ti)", "energy_meV_per_magnetic_atom": -1.7}, {"order": "parallel spins", "energy_meV_per_magnetic_atom": 0}, {"order": "spins opposed in half of the Ti–Ti pairs at 5.69 Å and none at 9.25 Å", "energy_meV_per_magnetic_atom": 0.9}, {"order": "spins opposed in half of the Ti–Ti pairs at 5.69 Å and all at 9.25 Å (0.4 μB on Ti)", "energy_meV_per_magnetic_atom": 2.7}]}, "ground_state": {"method": "r²SCAN", "program": "dft", "energy_above_hull_meV_per_atom": 30}, "notes_on_the_results": {"notes": ["By their coarse meshes of k-points, the list's energies can be several meV off.", "The polarisation is averaged over about 0.1 eV, and is negative since it favours the minority spin.", "The magnetic order is undecided, since the lowest states are too close to rank with confidence. One of them has opposed spins and no net moment, and the values are for another. DFT often gives a metal weak moments that the real one lacks, so this one's may not be real.", "This is the lowest state found from seven collinear starts. The list's distances and energies, per Ti, are from rougher runs with fewer k-points, on the structure relaxed from parallel spins. With the two compared states relaxed and with the full k-points, the best other state lies 1.1 meV per Ti higher. The list leaves out the state without moments, which lies at +7.2."]}}